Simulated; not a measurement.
{"fragment": "cyclo[C(CH3)(SiCl)CHCHCHCH]", "formula": "SiC6H7Cl", "face": "ZrSi₂(021)", "about": "Part of a network of reactions for the thermal atomic layer deposition of ZrSi2 on itself. The slab was cut from the crystal at rev-vdW-DF2's lattice (a = 3.698, b = 14.789, c = 3.674 Å), and is 8.9 Å thick, with its lowest 56% of atoms held and Si outermost. In rev-vdW-DF2 it had the lowest surface energy, by only 2.8%, of 36 endings of 9 low-index faces that aren't polar, each in its smallest cell, at chemical potentials midway between those of the film's equilibria with its two neighbouring solids. In rev-vdW-DF2's tests of this slab with Cl, CO and an adatom, a finer k-mesh than the energies' moved an energy of adsorption by up to 0.02 eV (1.3%), a wider cell (where the site was the same) by 0.03 eV (2.3%), and more held layers by 0.10 eV (7.1%), where the percentages are of those energies' mean size. By rev-vdW-DF2's static energies this ending would take up more Si even at the film's Si-poor limit, so a lone fragment here binds to a face that would probably be partly covered.", "method": "Plane-wave PAW DFT. rev-vdW-DF2 made the structures and vibrations, from starts that learned potentials proposed, and r²SCAN+rVV10, optB88-vdW and RPBE are single points on those structures. optB88-vdW is close kin to rev-vdW-DF2, so their agreement shows little, and RPBE has no dispersion, so it binds large fragments too weakly. A star marks what is adsorbed. Each fragment is alone in its cell on a clean face, where a film that grows is crowded and rough. Energies are electronic, with no zero-point energy unless they say so. The slab is Zr18Si36, with its lowest 30 atoms held, in a cell of 0.92 nm² by 27.5 Å, with a dipole correction. Its k-mesh is 2×2 shifted for structures and 3×3 for energies, which are extrapolated from a Gaussian smearing of 0.2 eV. Each energy had a search for lower electronic states. rev-vdW-DF2's also tested for a magnet, and the other methods have spin only where it found one. Free molecules and solids were relaxed in rev-vdW-DF2 too, in cells and meshes of their own, and each method has one cutoff for them and the slab. Atoms count as bonded within 1.22 times the sum of their covalent radii plus 0.1 Å, and hollows of different stacking aren't told apart. Wavenumbers are with the slab held still, so by the reduced mass the stretch of a bond to one of its atoms is too low, by up to about half where that atom is much the lighter.", "search": "The learned potential PET-MAD relaxed 112 starts, which were made by docking it at random sites. It then tried 96 changes to the lowest. Another learned potential relaxed 144 more starts. DFT relaxed 5 of the proposed structures.", "known_errors": ["Against 9 binding energies of H, O and small molecules on Ru, Rh and Ir, derived from measurements, the mean absolute error was 0.33 eV (29% of the mean size) in rev-vdW-DF2, 0.49 (43%) in r²SCAN+rVV10, 0.33 (29%) in optB88-vdW and 0.29 (25%) in RPBE. In rev-vdW-DF2, all of them were too strong. RPBE's error is mostly that of NH₃ and two alkanes, which it binds too weakly or not at all. In rev-vdW-DF2, 7 differences between them of over 0.2 eV (0.61 on average) were 25% off, and 100% had the right sign. So rev-vdW-DF2 missed our pass mark (0.2 eV and 25%, with differences under 50% off and 85% right in sign). Trends between faces are barely tested. No measured case had a halogen, a precursor or a large ligand, or was on Mo or a compound.", "A random 75 early fragments were searched again, about three times as hard and from another seed. In rev-vdW-DF2 that found a state over 0.1 eV lower (3% of a mean formation energy) in 6 of them, by at most 0.8 eV. The larger ones among them had had about 50 to 65 starts on PET-MAD, where later ones have 112."], "first_starts_that_became_something_else_on_PET-MAD": {"[CH3][C]12[CH][CH][CH][CH]1[Si]2[Cl]*": 16, "cyclo[C(CH3)CH(SiCl)CHCHCH]*": 5, "cyclo[C(CH3)(Si)CHCHCHCH]* + Cl*": 4, "[CH3][C]1[CH][CH][CH]2[CH]1[Si]2[Cl]*": 2, "others": 3}, "formation_energy_eV": {"reaction": "6 CH4(g) + SiH4(g) + HCl(g) → cyclo[C(CH3)(SiCl)CHCHCHCH]* + 11 H2(g)", "rev-vdW-DF2": 4.47, "r²SCAN+rVV10": 5.29, "optB88-vdW": 4.52, "RPBE": 6.88, "range": "2.41 eV, 46% of their mean size (0.82 eV without RPBE)", "signs": "agree"}, "in_rev-vdW-DF2": {"bonded": "Si to 1 Si and 1 Zr; C to 1 Si and 1 Zr; H to 1 Zr; C to 1 Si", "bonds_to_the_slab_Å": {"Si6–Si(s)": [2.4], "Si6–Zr(s)": [2.69], "C12–Si(s)": [2.1], "C12–Zr(s)": [2.62], "H13–Zr(s)": [2.34], "C14–Si(s)": [2.02]}, "own_bonds_Å": {"C1–C5": 1.53, "C5–Si6": 1.98, "Si6–Cl7": 2.14, "C5–C8": 1.49, "C8–C10": 1.36, "C10–C12": 1.47, "C5–C14": 1.51, "C12–C14": 1.5}, "bader_charge_e": -0.95, "bader_charges_e": {"C1": 0.03, "C5": -0.49, "Si6": 1.04, "Cl7": -0.75, "C8": -0.05, "C10": -0.03, "C12": -0.46, "C14": -0.45}, "work_function_eV": {"clean": 4.95, "with_it": 4.48}, "d_band_centre_of_the_bonded_atoms_when_clean_eV": 1.3, "largest_move_of_a_slab_atom_Å": 0.2, "wavenumbers_cm-1": "60 62 81 118 130 177 181 188 229 255 271 317 351 410 453 553 555 694 751 761 803 850 905 919 919 976 1019 1039 1059 1115 1167 1211 1221 1325 1357 1439 1442 1518 2735 2931 2992 3014 3026 3101 3125", "poses_and_their_eV_above_it_on_the_structures_mesh": [["Si to 1 Si and 1 Zr; C to 1 Si and 1 Zr; H to 1 Zr; C to 1 Si", 0.0], ["Si to 2 Si and 1 Zr; C to 1 Si (×2)", 0.05], ["Si to 2 Si and 2 Zr; Cl to 1 Zr", 0.14], ["Si to 2 Si and 1 Zr; C to 1 Si (×2)", 0.16], ["Si to 1 Si and 1 Zr; C to 1 Si; C to 1 Si and 1 Zr", 0.18]], "structure_Å": "C1 0.00 0.00 3.47; H2 0.82 0.26 4.15; H3 0.19 -1.01 3.07; H4 -0.94 -0.03 4.05; C5 -0.12 1.02 2.34; Si6 1.55 1.21 1.29; Cl7 2.96 1.58 2.86; C8 -0.36 2.45 2.72; H9 0.27 2.98 3.44; C10 -1.37 3.00 2.01; H11 -1.69 4.04 2.06; C12 -1.98 2.00 1.12; H13 -3.10 1.93 1.08; C14 -1.21 0.74 1.34; H15 -1.75 -0.21 1.41; Zr(s) 1.75 1.87 -1.31; Si(s) 2.14 -0.79 0.12; Zr(s) -3.18 2.90 -1.04; Si(s) -0.88 1.35 -0.55"}, "run_times": ["a search for a fragment's poses with the learned potential PET-MAD (69 atoms): 477 s on 16 vCPUs (Intel Xeon).", "relaxations with a learned potential, and not DFT (69 atoms): 31 s on one shared H100.", "rev-vdW-DF2 relaxation of a slab, 6 runs (54 to 69 atoms): 18 to 173 s each on 16 vCPUs (AMD EPYC, Intel Xeon).", "rev-vdW-DF2 single point on a slab, with a search for lower electronic states, 4 runs (54 to 69 atoms): 10 to 330 s each on 16 vCPUs (AMD EPYC, Intel Xeon).", "r²SCAN+rVV10 single point on a slab, with a search for lower electronic states, 2 runs (54 to 69 atoms): 62 to 227 s each on 16 vCPUs (AMD EPYC, Intel Xeon).", "optB88-vdW single point on a slab, with a search for lower electronic states, 2 runs (54 to 69 atoms): 44 to 75 s each on 16 vCPUs (Intel Xeon).", "RPBE single point on a slab, with a search for lower electronic states, 2 runs (54 to 69 atoms): 40 to 42 s each on 16 vCPUs (Intel Xeon).", "rev-vdW-DF2 force constants of an adsorbate by finite differences in the DFT code, 3 runs (69 atoms): 244 to 458 s each on 16 vCPUs (AMD EPYC, Intel Xeon)."]}